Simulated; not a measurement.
{"formula": "Au3GaSn", "space_group": "P2_1/m", "property": "relaxed structure and formation energy", "method": {"name": "r²SCAN", "program": "dft", "known_error": "On alloys and other crystals with few anions or none in our tests, it missed measured formation enthalpies by 0.05 eV per atom and volumes by 1.5% on average. Its competing phases and elements may have used any of our builds. Put on one zero, their energies agreed within 0.13 meV per atom in nine of ten, but about one magnetic run in fifty ended in another state."}, "notes": ["The values with spin–orbit coupling rest on a further run, with no atom moved. All the others leave it out.", "The hull is built from a list of measured and predicted phases of these elements, in the same method. Most of those were relaxed by a learned potential and then loosely by DFT, which in a few left the potential's cell as it was.", "In our tests the cohesive energies of 22 transition metals missed by 0.4 eV per atom on average, and a compound carries its elements' errors in proportion.", "The states at the Fermi level are averaged over about 0.1 eV.", "A label such as Au1 counts that element's sites, in the structure's order.", "The formation energy is relative to fcc Au, α-Ga and grey Sn.", "Our list of phases has no other structure of this formula, so none was compared.", "r²SCAN puts grey tin, the reference for Sn, about 0.1 eV per atom too far below white tin, the metal (against the real difference in Mehl et al., arXiv:2010.07168). So a metal's formation energy can be about 0.1 eV too high for each Sn atom, as our fit to measured intermetallics also finds, with a wide scatter. That changes its energy above the hull only where elemental Sn is a competing phase."], "values": {"formation_energy_eV_per_atom": -0.101, "energy_above_hull_meV_per_atom": 44, "cohesive_energy_eV_per_atom": 3.37, "band_gap_eV": 0.0, "states_at_fermi_level_per_eV_per_atom": 0.34, "unenhanced_sommerfeld_coefficient_mJ_per_K2_per_mol_of_atoms": 0.79, "density_g_per_cm3": 12.77, "volume_Å3_per_atom": 20.27, "magnetic_order": "none", "formation_energy_with_spin_orbit_eV_per_atom": -0.104, "band_gap_with_spin_orbit_eV": 0.0, "states_at_fermi_level_with_spin_orbit_per_eV_per_atom": 0.34, "dimensions_of_bonding": 3, "is_polar": false, "nearest_neighbours_Å": {"Au–Ga": 2.63, "Au–Sn": 2.75}, "neighbours": {"Au1": "2 Ga at 2.67 Å, 6 Au at 2.78 to 3.23 Å and 2 Sn at 2.86 Å", "Au2": "1 Ga at 2.67 Å, 4 Sn (1 at 2.75, 2 at 2.84 and 1 at 3.08 Å) and 5 Au (1 at 2.95, 2 at 3.00 and 2 at 3.23 Å)", "Au3": "4 Ga (1 at 2.63, 2 at 2.64 and 1 at 3.29 Å), 5 Au (1 at 2.78, 2 at 3.06 and 2 at 3.19 Å) and 1 Sn at 2.80 Å", "Ga": "7 Au (6 at 2.63 to 2.67 and 1 at 3.29 Å) and 1 Sn at 3.02 Å", "Sn": "7 Au at 2.75 to 3.08 Å and 1 Ga at 3.02 Å"}, "shortest_distances_of_other_pairs_Å": {"Sn–Sn": 3.68}, "lowest_mixture_of_other_formulas": [{"formula": "Au3Ga2", "space_group": "Pnma", "share_of_atoms": 0.5, "formation_energy_eV_per_atom": -0.187, "structure_is_from": "Alexandria"}, {"formula": "AuSn", "space_group": "P6_3/mmc", "share_of_atoms": 0.4, "formation_energy_eV_per_atom": -0.13, "structure_is_from": "the Materials Project"}, {"formula": "Au", "share_of_atoms": 0.1}], "energy_above_that_mixture_meV_per_atom": 44}, "structure": {"cell": {"a": 5.566, "b": 4.145, "c": 8.809, "beta": 94.43}, "sites": [["Au", "2e", 0.0339, 0.25, 0.2191], ["Au", "2e", 0.1858, 0.25, 0.5476], ["Au", "2e", 0.7061, 0.25, 0.9641], ["Ga", "2e", 0.2558, 0.25, 0.8506], ["Sn", "2e", 0.6666, 0.25, 0.6454]], "relaxed_in": "r²SCAN", "before_relaxation": {"source": "a calculated one from the Alexandria database", "space_group": "P2_1/m", "cell": {"a": 5.638, "b": 4.241, "c": 8.831, "beta": 95.16}, "sites": [["Au", "2e", 0.0727, 0.25, 0.1997], ["Au", "2e", 0.1739, 0.25, 0.5443], ["Au", "2e", 0.6829, 0.25, 0.9691], ["Ga", "2e", 0.2232, 0.25, 0.8488], ["Sn", "2e", 0.6593, 0.25, 0.6391]]}}, "notes_on_the_results": {"notes": ["DFT reaches this structure both by itself and after a learned potential has taken the relaxation's first steps. No distortion of lower symmetry was looked for, except any that an order of spins or orbitals brings, so the crystal may be unstable against one.", "No lower state came from starting with parallel spins."]}, "run_times": {"relaxation_and_ground_state": ["The learned potential PET-MAD, first guess at the structure, which DFT may not use (10 atoms): 12 s on 4 vCPUs (Intel Xeon).", "r²SCAN single point, 3 runs (10 atoms): from 19 s (48 k-points, spin-polarised) to 27 s (160 k-points, light settings) on 4 vCPUs (Intel Xeon), summing to 70 s.", "r²SCAN single point, 3 runs (10 atoms): from 5 s (160 k-points, spin-polarised, light settings) to 16 s (420 k-points) on 16 vCPUs, summing to 35 s.", "r²SCAN relaxation, 5 runs (10 atoms): from 8 s (80 k-points, 9 steps) to 50 s (196 k-points, 11 steps) on 16 vCPUs, summing to 2.6 min.", "r²SCAN single point with band energies (10 atoms, 210 k-points, bands at 280 k-points): 24 s on 16 vCPUs (Intel Xeon).", "r²SCAN single point with density of states (10 atoms, 96 k-points, 768-point k-mesh for the density of states): 26 s on 16 vCPUs (Intel Xeon).", "r²SCAN+SOC single point with density of states (10 atoms, 96 k-points, 768-point k-mesh for the density of states): 81 s on 16 vCPUs (Intel Xeon).", "Together these used 91 vCPU-minutes."]}}